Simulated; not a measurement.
{"formula": "SrPdCu2Si", "space_group": "Imm2", "property": "Bader charges", "method": {"name": "r²SCAN, with Bader's analysis of the density", "program": "our DFT code", "known_error": "In our tests on over 100 crystals, our DFT code's and VASP's mean charges of an element differed by 0.01 e in the median, and by about 0.3 e at most, in perchlorates, where our DFT code's match a calculation with all the electrons."}, "notes": ["A Bader charge is not an oxidation state: in a salt it's usually smaller, and in an alloy it also counts how the atoms share the space.", "Our own script averages the atoms' charges, and gives any maximum of the density on a bond between two like atoms of a non-metal or metalloid to those atoms.", "Electrons between the atoms, as in an electride, count as an atom's unless the density has a maximum there."], "values": {"mean_charges_e": {"Sr": 1.4, "Pd": -0.84, "Cu": -0.27, "Si": -0.01}, "mean_basin_volumes_Å3": {"Sr": 17.6, "Pd": 21.4, "Cu": 16.8, "Si": 17.5}}, "structure": {"cell": {"a": 4.383, "b": 4.351, "c": 9.442}, "sites": [["Sr", "2a", 0, 0, 0], ["Pd", "2b", 0, 0.5, 0.2467], ["Cu", "2a", 0, 0, 0.3898], ["Cu", "2b", 0, 0.5, 0.7432], ["Si", "2a", 0, 0, 0.6414]], "relaxed_in": "r²SCAN", "starting_structure": "a calculated one from the Alexandria database"}, "ground_state": {"method": "r²SCAN", "program": "our DFT code", "energy_above_hull_meV_per_atom": 130, "magnetic_order": "none"}, "run_times": {"this_property": ["Our DFT code, r²SCAN single point with Bader charges (5 atoms, 972 k-points): 50 s on 4 vCPUs (Intel Xeon)."]}}